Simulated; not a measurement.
{"formula": "TiAl3", "space_group": "I4/mmm", "property": "surface energy and work function", "of": {"face": "(1 0 1)", "terminations": ["half a plane of Al, with Al at 0.24 Å, Al at 0.48 Å, Al at 0.71 Å and Ti at 0.95 Å beneath it as cut", "half a plane of Al, with Al at 0.23 Å, Ti at 0.48 Å, Al at 0.72 Å, Al at 0.96 Å, Al at 1.20 Å and Ti at 1.45 Å beneath it as cut"]}, "method": {"name": "r²SCAN on a slab", "program": "dft", "known_error": "In our r²SCAN tests, work functions were 0.2 eV too low on average and up to 0.7 (37 faces of 16 crystals), and five elements' mean surface energies within 21% of measurement; compounds' are untested."}, "notes": ["The surface stress is rough: in our test on one face of a metal, it went from 0.8 to 1.9 N/m with the mesh and the thickness.", "The cut leaves half of one plane on each side, and a face that ends in a whole plane can have very different values.", "The cut breaks 27.6 Al–Al (2.72 to 2.88 Å) and 24.6 Ti–Al (2.72 to 2.92 Å) bonds per nm², for the two new faces together.", "The slab's two sides differ, so its energy and stress are their means, and any pair of numbers is in the order of the terminations.", "The slab is bare and stoichiometric. A learned potential (PET-OMat) chose its cut and starting positions, from which r²SCAN relaxed it, with its middle held. A reconstruction may have been missed, and no other thickness was tried."], "values": {"mean_surface_energy_J_per_m2": 1.94, "work_function_eV": [4.38, 4.39], "mean_tensile_surface_stress_averaged_over_directions_N_per_m": 2.1, "outer_atoms_move_out_from_slab_middle_A": [{"Al": -0.04}, {"Al": -0.03}]}, "structure": {"cell": {"a": 3.853, "c": 33.607}, "sites": [["Ti", "4e", 0, 0, 0.0583], ["Ti", "4e", 0, 0, 0.3136], ["Al", "4c", 0, 0.5, 0], ["Al", "4d", 0, 0.5, 0.25], ["Al", "4e", 0, 0, 0.1873], ["Al", "4e", 0, 0, 0.4377], ["Al", "8g", 0, 0.5, 0.1236]], "relaxed_in": "r²SCAN", "starting_structure": "a calculated one from the Materials Cloud three-dimensional crystals database, as copied in the data set Massive Atomic Diversity", "slab": {"atoms": 96, "thickness_A": 11.5, "surface_cell": {"a": 7.71, "b": 17.02, "gamma": 96.5}}}, "ground_state": {"method": "r²SCAN", "program": "dft", "energy_above_hull_meV_per_atom": 0, "magnetic_order": "none"}, "notes_on_the_results": {"notes": ["Another cut of this face gives 1.98 J/m², as the mean of its two sides.", "Another cut of this face gives 1.93 J/m², as the mean of its two sides.", "Another cut of this face gives 1.97 J/m²."]}, "run_times": {"this_property": ["The learned potential PET-OMat, first guess at the structure, which DFT may not use (16 atoms): 10 s on 4 vCPUs (AMD EPYC).", "The learned potential PET-OMat, screening and relaxations of candidate slabs, 4 runs: from 31 s (at most 112 atoms, 1 face) to 1.9 min (at most 112 atoms, 12 faces) on 16 vCPUs, summing to 4.7 min.", "r²SCAN relaxation in a fixed cell, 6 runs (cell with vacuum): from 21 s (16 atoms, 100 k-points, 4 steps) to 24 min (96 atoms, 15 k-points, 5 steps) on 16 vCPUs, summing to 80 min.", "r²SCAN single point, 10 runs: from 13 s (16 atoms, 900 k-points) to 13 min (96 atoms, 32 k-points, cell with vacuum) on 16 vCPUs (AMD EPYC), summing to 40 min.", "r²SCAN single point (16 atoms, 225 k-points, cell with vacuum): 34 s on 4 vCPUs (AMD EPYC).", "Together these used 33 vCPU-hours.", "These runs were for 6 cuts of its faces together."]}}